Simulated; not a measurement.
{"formula": "Sr2LaAu", "space_group": "P4mm", "property": "electric field gradients and quadrupole couplings", "method": {"name": "r²SCAN", "program": "dft", "known_error": "These runs use the DFT code's usual PAW data, as the ground state did."}, "notes": ["The gradients are for atoms at rest. Vzz is the tensor's principal value of largest size. A coupling is the size of eQVzz/h, for the isotope's tabulated quadrupole moment Q (Stone, IAEA, INDC(NDS)-0833, 2021). A site's number counts its element's sites in the structure's order.", "Spin–orbit coupling is left out, which can move the gradients at and beside Au. In our tests it moved some heavy elements' by next to nothing, and Bi's in Bi₂Se₃ by over half.", "The gradients are those of the magnetic state, whose order, uneven filling of the orbitals or slight distortion can give a site a gradient or an asymmetry that the structure's symmetry forbids. Where it makes a site's atoms differ, the largest is given. An NQR line leaves out the hyperfine field of that order, which would split it."], "caution": "Some of these results are doubtful; see the notes after them.", "values": {"sites": {"Sr1": {"Vzz_1e21_V_per_m2": -0.52, "asymmetry": 0.0, "isotope": "87Sr", "quadrupole_coupling_size_MHz": 3.83, "highest_NQR_line_MHz": 0.639}, "Sr2": {"Vzz_1e21_V_per_m2": -3.38, "asymmetry": 0.0, "isotope": "87Sr", "quadrupole_coupling_size_MHz": 25.0, "highest_NQR_line_MHz": 4.16}, "La": {"Vzz_1e21_V_per_m2": 0.97, "asymmetry": 0.0, "isotope": "139La", "quadrupole_coupling_size_MHz": 4.84, "highest_NQR_line_MHz": 1.04}, "Au": {"Vzz_1e21_V_per_m2": -3.5, "asymmetry": 0.0, "Vzz_axis": "along c", "isotope": "197Au", "quadrupole_coupling_size_MHz": 46.3, "highest_NQR_line_MHz": 23.2}}}, "structure": {"cell": {"a": 3.885, "c": 10.395}, "sites": [["Sr", "1a", 0, 0, 0], ["Sr", "1b", 0.5, 0.5, 0.3395], ["La", "1a", 0, 0, 0.658], ["Au", "1b", 0.5, 0.5, 0.8047]], "relaxed_in": "r²SCAN", "starting_structure": "a calculated one from the Alexandria database"}, "ground_state": {"method": "r²SCAN", "program": "dft", "energy_above_hull_meV_per_atom": null, "magnetic_order": "antiferromagnetic"}, "notes_on_the_results": {"notes": ["The gradient at Au is less sure than the known error says. Those of linear gold(I) were 11 to 38% too small, and those of square-planar gold(III) up to 1.9 mm/s off, most of all where the measured one is near zero.", "At Sr1, Sr2 and La, a coarser mesh of k-points may change the gradient by up to a quarter, or by 0.04 × 10²¹ V/m² where it is small.", "The remaining notes are on the crystal's structure and ground state.", "Only some starts reach its moments, and DFT often gives such a metal moments that the real one lacks, so this one's may not be real.", "We don't give the energy above the hull, which is in doubt."]}, "run_times": {"this_property": ["r²SCAN single point with electric field gradients (8 atoms, 1,350 k-points, spin-polarised): 3.4 min on 16 vCPUs (Intel Xeon).", "r²SCAN single point with electric field gradients on a coarser k-mesh as a check (8 atoms, 576 k-points, spin-polarised): 3.5 min on 4 vCPUs (Intel Xeon).", "Together these used 68 vCPU-minutes."]}}